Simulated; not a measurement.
{"formula": "In3SbO7", "space_group": "Cmcm", "property": "band gap", "method": {"name": "HSE06, without phonons or spin–orbit coupling, but for the values that name the coupling", "program": "dft", "known_error": "In our tests on 31 oxides and halides of Zn, Cd, Ga, In, Ge, Sn or Sb, HSE06's gap was nearly always narrower than the measured one, by 0.55 eV on average."}, "notes": ["The change that spin–orbit coupling makes to the gap is from HSE06 made self-consistent with it.", "Coordinates of k are in the reciprocal axes of the conventional cell."], "structure": {"cell": {"a": 7.22, "b": 10.211, "c": 7.266}, "sites": [["In", "4a", 0, 0, 0], ["In", "8g", 0.2377, 0.2635, 0.25], ["Sb", "4b", 0, 0.5, 0], ["O", "4c", 0, 0.1399, 0.25], ["O", "4c", 0, 0.4317, 0.25], ["O", "4c", 0, 0.8709, 0.25], ["O", "16h", 0.2011, 0.3724, 0.5285]], "relaxed_in": "r²SCAN", "starting_structure": "a calculated one from the Alexandria database"}, "values": {"band_gap_eV": 2.27, "gap_type": "indirect", "valence_top_at": "zone-boundary point k = (0, 1, 0)", "conduction_bottom_at": "Γ", "least_direct_gap_eV": 2.43, "least_direct_gap_at": "Γ", "band_gap_with_spin_orbit_eV": 2.27, "least_direct_gap_with_spin_orbit_eV": 2.43}, "ground_state": {"method": "r²SCAN", "program": "dft", "energy_above_hull_meV_per_atom": 52, "band_gap_eV": 1.32, "band_gap_with_spin_orbit_eV": 1.33, "magnetic_order": "none"}, "run_times": {"this_property": ["HSE06 single point (22 atoms, 64 k-points): 37 s on 16 vCPUs (AMD EPYC).", "HSE06 single point with band energies (22 atoms, 3×3×3 k-mesh, bands at 1 k-point): 21 s on 16 vCPUs (AMD EPYC).", "HSE06+SOC single point with band energies (22 atoms, 3×3×3 k-mesh, bands at 1 k-point): 2.2 min on 32 vCPUs (AMD EPYC).", "Together these used 86 vCPU-minutes."]}}